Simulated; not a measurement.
{"formula": "NdY3S6", "space_group": "P2_1/m", "property": "elastic stiffness", "method": {"name": "r²SCAN, from the stresses under strains of about 1% with the atoms relaxed, at 0 K", "program": "our DFT code", "known_error": "In our tests of r²SCAN on semiconductors and insulators without moments, the bulk modulus was typically 6% from the measured one (167 crystals), and the shear modulus 4%, mostly too high (57)."}, "notes": ["The constants are the independent ones, in Voigt's notation, with x along a and y in the plane of a and b.", "The first three moduli are a polycrystal's, as Hill's means of Reuss's and Voigt's bounds, and they give the sound speeds and the Debye temperature. The hydrostatic bulk modulus is a single crystal's, in the limit of zero pressure. The minimum conductivity is Cahill's estimate of what vibrations alone would carry in the same solid fully disordered, at high temperature, and isn't the crystal's.", "An elastically stable crystal can still have unstable vibrations.", "With 4f held in the core, any softening from those electrons' order or their response to a strain is left out. In our tests on 19 such crystals of trivalent lanthanides, eight of them elements, the bulk modulus was typically 4% from the measured one.", "The remaining notes are on the crystal's structure and ground state.", "Nd is calculated as trivalent, with its 4f electrons held in the core, so their moment and levels are left out. Its PAW file is pslibrary's, regenerated with an added f projector that was set by agreement with VASP.", "The gap in r²SCAN is typically 20 to 30% too narrow, by our tests."], "values": {"bulk_modulus_GPa": 75.9, "shear_modulus_GPa": 35.6, "young_modulus_GPa": 92.5, "poisson_ratio": 0.3, "elastically_stable": true, "elastic_constants_GPa": {"C11": 127, "C12": 37.7, "C13": 56.0, "C22": 134, "C23": 50.7, "C33": 138, "C44": 37.5, "C55": 36.1, "C66": 24.6, "C15": 0.0, "C25": -1.2, "C35": -9.0, "C46": 0.3}, "density_g_per_cm3": 4.21, "hydrostatic_bulk_modulus_GPa": 75.6, "bulk_modulus_bounds_GPa": [75.6, 76.3], "shear_modulus_bounds_GPa": [34.7, 36.6], "universal_anisotropy_index": 0.28, "bulk_over_shear_modulus": 2.13, "young_moduli_along_x_y_z_GPa": [101, 112, 101], "linear_compressibilities_along_x_y_z_per_TPa": [4.88, 4.76, 3.6], "longitudinal_sound_speed_km_per_s": 5.41, "transverse_sound_speed_km_per_s": 2.91, "mean_sound_speed_km_per_s": 3.25, "debye_temperature_K": 336, "minimum_lattice_thermal_conductivity_W_per_m_K": 0.76}, "structure": {"cell": {"a": 11.082, "b": 3.991, "c": 11.357, "beta": 108.71}, "sites": [["Nd", "2e", 0.0484, 0.25, 0.194], ["Y", "2e", 0.1615, 0.25, 0.5862], ["Y", "2e", 0.4394, 0.25, 0.3323], ["Y", "2e", 0.6809, 0.25, 0.0024], ["S", "2e", 0.1164, 0.25, 0.9628], ["S", "2e", 0.3957, 0.25, 0.5596], ["S", "2e", 0.4773, 0.25, 0.1116], ["S", "2e", 0.7371, 0.25, 0.7731], ["S", "2e", 0.8048, 0.25, 0.2513], ["S", "2e", 0.9181, 0.25, 0.5947]], "relaxed_in": "r²SCAN", "starting_structure": "a calculated one from the Materials Project"}, "ground_state": {"method": "r²SCAN", "program": "our DFT code", "energy_above_hull_meV_per_atom": 0, "magnetic_order_without_4f_moments": "none"}, "run_times": {"this_property": ["Our DFT code, r²SCAN relaxation in a fixed cell for the elastic constants, 9 runs (20 atoms, 48 k-points): from 19 s to 44 s (both of those: 5 steps) on 16 vCPUs (AMD EPYC), summing to 4.3 min."]}}